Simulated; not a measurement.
{"formula": "ScZrPTe", "space_group": "R3m", "property": "orbital make-up of the electronic states", "method": {"name": "r²SCAN, with Löwdin's projections of the states", "program": "our DFT code", "known_error": "In our tests on 61 crystals, our DFT code and VASP agreed within 0.05 eV on a centre and 1 point on a share nine times in ten, but another choice of orbitals often changes a share by 10 to 60% of itself, and typically moves a centre by 0.1 eV, or by 0.3 for an early metal's d and 0.7 for a metal's p."}, "notes": ["Our DFT code projects the states on free atoms' orbitals, made orthogonal by Löwdin's method, and our own script averages over energy, so counts and shares are approximate.", "A shell's centre is the mean energy of the middle 80% of its filled states, over all its element's atoms, and its marks are the means around their 10% and 90% points. Its count includes its share of the bonds, so a formally empty shell has one too.", "Energies are from the Fermi level, and states are counted down to −17 eV. A shell may have gaps between its marks, so its centre is a mean and needn't be a level. Weight in a distant band can pull a mark far out, and the centre too.", "Densities of states are of both spins, and are converged to about 5%, except beside narrow peaks and in dips. Those at the Fermi level are averaged over about 0.1 eV, so beside a steep edge they take in its tail.", "The rest of the states lies in shells that aren't named, such as most elements' outer s, or in no orbital, as between the atoms. Most metals' empty p shells aren't projected on, so their neighbours' counts and shares take in part of that weight.", "The d shell of Sc is wide enough to take in part of the neighbours' states, so its weight in the filled states and at the Fermi level can be too high.", "These states are calculated without spin–orbit coupling, which would split Te 5p."], "caution": "The crystal's structure or ground state is in some doubt; see the notes after the results.", "values": {"filled_shells": {"Sc 3d": {"electrons_per_atom": 2.0, "centre_eV": -2.58, "lower_mark_eV": null, "upper_mark_eV": -0.4}, "Zr 4d": {"electrons_per_atom": 3.2, "centre_eV": -3.14, "lower_mark_eV": null, "upper_mark_eV": -0.5}, "P 3p": {"electrons_per_atom": 3.9, "centre_eV": -3.99, "lower_mark_eV": -5.5, "upper_mark_eV": -2.6}, "Te 5s": {"electrons_per_atom": 1.7, "centre_eV": -12.33, "lower_mark_eV": -13.0, "upper_mark_eV": -10.4}, "Te 5p": {"electrons_per_atom": 4.5, "centre_eV": -3.95, "lower_mark_eV": -5.7, "upper_mark_eV": -2.2}}, "states_at_the_fermi_level_per_eV_per_atom": 0.18, "mean_states_per_eV_per_atom_in_ranges_from_the_fermi_level": {"−1.5 to 0 eV": 0.34, "−0.3 to 0 eV": 0.23, "0 to 0.3 eV": 0.32, "0 to 1.5 eV": 0.7}, "shares_at_the_fermi_level_percent": {"Zr 4d": 55, "Sc 3d": 32, "Te 5p": 4, "P 3p": 2, "the rest": 6}, "states_at_the_fermi_level_per_eV_per_atom_of_its_element": {"Sc 3d": 0.23, "Zr 4d": 0.39, "P 3p": 0.018, "Te 5s": 0.002, "Te 5p": 0.025}}, "structure": {"cell": {"a": 3.838, "c": 20.426}, "sites": [["Sc", "3a", 0, 0, 0], ["Zr", "3a", 0, 0, 0.2001], ["P", "3a", 0, 0, 0.5992], ["Te", "3a", 0, 0, 0.7682]], "relaxed_in": "r²SCAN", "starting_structure": "a calculated one from the Alexandria database"}, "ground_state": {"method": "r²SCAN", "program": "our DFT code", "energy_above_hull_meV_per_atom": 68, "magnetic_order": "none"}, "notes_on_the_results": {"notes": ["Part of Sc 3d lies far down, among the s bands, which pull its lower mark down to −7.3 eV, so that isn't given as a value.", "Part of Zr 4d lies far down, among the s bands, which pull its lower mark down to −7.9 eV, so that isn't given as a value.", "Within 1.5 eV of the Fermi level the density of states, per eV and atom and averaged over about 0.1 eV, is highest (1.03) at +1.30 eV. Within 1.5 eV of the Fermi level it is lowest (0.14) at −0.05 eV.", "The remaining notes are on the crystal's structure and ground state.", "The ground state's bands, in r²SCAN, touch or overlap only slightly, and that functional can close a real gap."]}, "run_times": {"this_property": ["Our DFT code, r²SCAN single point with density of states (4 atoms, 11×11×11 k-mesh, 20×20×20 k-mesh for the density of states): 27 s on 16 vCPUs (AMD EPYC)."]}}